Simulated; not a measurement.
{"formula": "Ta2Cr3Fe", "space_group": "R-3m", "property": "magnetic moments under pressure", "method": {"name": "r²SCAN, from cells of slightly less and more volume with the shape and atoms relaxed, at 0 K", "program": "dft", "known_error": "In our tests of r²SCAN on three strongly magnetic metals, the net moment's fall with pressure was within 12% of the measured one in two of them, but three times too small in YFe₂, and in 29 crystals whose d ln m/d ln V was 1 or more, another meta-GGA found no magnetic order in half, and typically differed by a factor of two in the rest."}, "notes": ["The values leave out spin–orbit coupling.", "The remaining notes are on the crystal's structure and ground state.", "r²SCAN puts the magnetic metals Cr, Fe and Co too low in energy beside many of their compounds, so one that has been made can seem unstable, most of all where that element is among its competing phases.", "r²SCAN can give a metal moments that are too large, or that the real one lacks, and can choose the wrong order."], "values": {"log_moment_slope_with_log_volume": 1.86, "hydrostatic_bulk_modulus_GPa": 233}, "structure": {"cell": {"a": 4.804, "c": 12.255}, "sites": [["Ta", "6c", 0, 0, 0.377], ["Cr", "9d", 0.5, 0, 0.5], ["Fe", "3a", 0, 0, 0]], "relaxed_in": "r²SCAN", "starting_structure": "a calculated one from the Alexandria database"}, "ground_state": {"method": "r²SCAN", "program": "dft", "energy_above_hull_meV_per_atom": 78, "magnetic_order": "ferromagnetic"}, "notes_on_the_results": {"notes": ["With 2% less and more volume (steps of 0.02 in ln V), and the shape and atoms relaxed, in the same magnetic order, the pressure changes by +4.86 and −4.46 GPa, which is a bulk modulus of 233 GPa. Each 1% of volume changes a by 0.33% and c by 0.35%.", "The integral of the spin density's size, which is 0.71 μB per atom, changes by −3.68% when squeezed and by +3.77% when stretched, so d ln m/d ln V is 1.86. The net moment changes by −0.078 and +0.078 μB per formula unit."]}, "run_times": {"this_property": ["r²SCAN relaxation in a fixed cell, 5 runs (6 atoms, 10×10×10 k-mesh, spin-polarised): from 13 s (2 steps) to 24 s (3 steps) on 16 vCPUs (Intel Xeon), summing to 86 s."]}}